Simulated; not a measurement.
{"formula": "Ba8PdZn2", "space_group": "C2/m", "property": "magnetic ground state among collinear orders", "method": {"name": "r²SCAN", "program": "dft", "known_error": "On metals with no moment on V to Ni or in an f shell in our tests, it told rightly whether a magnet has a net moment or is an antiferromagnet in 4 of 7, gave moments to 7 of 18 that have no magnetic order, and made weak magnets' moments several times too large. Its competing phases and elements may have used any of our builds. Put on one zero, their energies agreed within 0.13 meV per atom in nine of ten, but about one magnetic run in fifty ended in another state."}, "notes": ["The moments are spins alone, and a site's is that within a sphere whose radius is about 0.4 of its atom's shortest bond.", "A label such as Ba1 counts that element's sites, in the structure's order."], "caution": "Some of these results are doubtful; see the notes after them.", "values": {"magnetic_order": "antiferromagnetic", "kind_of_order_is_decided_in_this_method": true, "net_moment_μB_per_formula_unit": 0.0, "site_moments_μB": {"Ba1": [0.1, -0.1], "Ba2": [0.03, -0.03], "Ba3": [0.08, -0.08], "Ba4": [0.05, -0.05], "Zn": [0.09, -0.09]}, "list_of_orders": [{"order": "the ground state's order (spins opposed in all of the Zn–Zn pairs at 5.02 Å, none at 5.68 Å and none at 8.78 Å)", "energy_meV_per_magnetic_atom": -12.5}, {"order": "spins opposed in none of the Zn–Zn pairs at 5.02 Å, all at 5.68 Å and all at 8.78 Å", "energy_meV_per_magnetic_atom": -3.1}, {"order": "spins opposed in none of the Zn–Zn pairs at 5.02 Å, all at 5.68 Å and none at 8.78 Å", "energy_meV_per_magnetic_atom": -2.0}, {"order": "weak moments", "energy_meV_per_magnetic_atom": -1.5}, {"order": "parallel spins", "energy_meV_per_magnetic_atom": 0}]}, "structure": {"cell": {"a": 21.441, "b": 5.797, "c": 7.877, "beta": 101.41}, "sites": [["Ba", "4i", 0.086, 0, 0.4051], ["Ba", "4i", 0.1575, 0, 0.9624], ["Ba", "4i", 0.2843, 0, 0.669], ["Ba", "4i", 0.4597, 0, 0.193], ["Pd", "2a", 0, 0, 0], ["Zn", "4i", 0.3034, 0, 0.2555]], "relaxed_in": "r²SCAN", "starting_structure": "a calculated one from the Alexandria database"}, "ground_state": {"method": "r²SCAN", "program": "dft", "energy_above_hull_meV_per_atom": 76}, "notes_on_the_results": {"notes": ["By their coarse meshes of k-points, the list's energies can be several meV off.", "Spins are opposed in all of the Zn–Zn pairs at 5.12 Å and in none at 5.65 Å. The spins form (001) layers 3.8 to 3.9 Å apart, two up and two down. Only some starts reach its moments, and DFT often gives such a metal moments that the real one lacks, so this one's may not be real.", "This is the lowest state found from 11 collinear starts. The list's distances and energies, per Zn, are from rougher runs with fewer k-points, on the structure relaxed from parallel spins. With the two compared states relaxed and with the full k-points, this state lies 16.0 meV per Zn below parallel spins. Most of the moment lies outside the spheres of the atoms that count as magnetic, so these energies aren't couplings between those atoms' spins. The list leaves out the state without moments, which lies at +35."]}}